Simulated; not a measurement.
{"formula": "Cs3HSe2O8", "space_group": "C2/m", "property": "Seebeck coefficient against doping and temperature", "of": {"carriers": "electrons"}, "method": {"name": "Boltzmann equation at a constant relaxation time, on r²SCAN's bands with spin–orbit coupling", "program": "The DFT code and BoltzTraP2 26.3.1", "known_error": "In our only tests with gaps over 1 eV in r²SCAN, on three oxides and TiCoSb, whose gaps reach 2.2 eV, it fell short of all 14 measured coefficients, typically by a third."}, "notes": ["BoltzTraP2 interpolated the bands from 147 k-points that symmetry leaves distinct, and misses further points near the edges by about 1 meV.", "Each mass is that of one parabolic band with as many electrons and the same conductivity or Seebeck coefficient.", "The values without an axis are for grains of all orientations side by side. In so low a symmetry the axes are the conductivity's principal ones, which are found anew at each doping and temperature.", "While one sign of carrier conducts, the coefficient depends on how the relaxation time changes with energy, and not on its length. The second set of values has scattering in proportion to the density of states, which in doped crystals missed measurements by more, nearly always falling short, and sometimes had the wrong sign.", "The highest power factor is sought among the dopings of 10¹⁷ to 10²¹ per cm³ that give the coefficient the carriers' own sign, and leave the Fermi level within 0.5 eV of the gap.", "Doping only moves the Fermi level in the static crystal's bands, which is crude at 10²¹ per cm³. Phonon drag and polarons are left out, and whether the crystal can be so doped or so heated isn't calculated.", "The remaining notes are on the crystal's structure and ground state.", "The gap in r²SCAN is typically 20 to 30% too narrow, by our tests."], "caution": "Some of these results are doubtful; see the notes after them.", "values": {"net_doping_per_cm3": [1e+18, 1e+19, 1e+20, 1e+21], "seebeck_coefficient_microvolt_per_K": {"300 K": [-419, -227, -77, null], "600 K": [-510, -314, -137, null], "900 K": [-564, -367, -180, -46]}, "seebeck_coefficient_with_scattering_by_density_of_states_microvolt_per_K": {"300 K": [-367, -181, -47, null], "600 K": [-457, -262, -93, null], "900 K": [-508, -312, -129, 1]}, "seebeck_coefficient_by_axis_microvolt_per_K": {"best conducting": {"300 K": [-419, -227, -77, null], "600 K": [-510, -314, -136, null], "900 K": [-563, -366, -180, -54]}, "second": {"300 K": [-419, -227, -77, null], "600 K": [-510, -314, -137, null], "900 K": [-564, -367, -180, -33]}, "third": {"300 K": [-419, -227, -77, null], "600 K": [-510, -314, -137, null], "900 K": [-564, -367, -181, -51]}}, "conductivity_over_relaxation_time_1e18_per_ohm_m_s": {"300 K": [0.049, 0.48, 4.5, null], "600 K": [0.046, 0.46, 4.4, null], "900 K": [0.043, 0.43, 4.1, 28]}, "conductivity_over_relaxation_time_by_axis_1e18_per_ohm_m_s": {"best conducting": {"300 K": [0.052, 0.52, 4.9, null], "600 K": [0.049, 0.49, 4.7, null], "900 K": [0.046, 0.46, 4.4, 31]}, "second": {"300 K": [0.049, 0.49, 4.6, null], "600 K": [0.047, 0.47, 4.4, null], "900 K": [0.044, 0.44, 4.2, 27]}, "third": {"300 K": [0.045, 0.45, 4.2, null], "600 K": [0.043, 0.42, 4.0, null], "900 K": [0.04, 0.4, 3.8, 26]}}, "fermi_level_above_the_conduction_band_bottom_eV": {"300 K": [-0.06, 0.01, 0.13, null], "600 K": [-0.18, -0.05, 0.11, null], "900 K": [-0.32, -0.13, 0.08, 0.49]}, "conductivity_mass_in_electron_masses": {"300 K": [0.58, 0.58, 0.62, null], "600 K": [0.61, 0.61, 0.64, null], "900 K": [0.65, 0.65, 0.68, 1.0]}, "seebeck_mass_in_electron_masses": {"300 K": [0.56, 0.56, 0.57, null], "600 K": [0.57, 0.57, 0.58, null], "900 K": [0.57, 0.58, 0.58, 0.52]}, "highest_power_factor_over_relaxation_time_1e10_W_per_m_K2_s": {"300 K": 3.0, "600 K": 8.2, "900 K": 14}, "doping_at_that_power_factor_per_cm3": {"300 K": 3e+19, "600 K": 1e+20, "900 K": 2e+20}, "seebeck_coefficient_at_that_power_factor_microvolt_per_K": {"300 K": -137, "600 K": -139, "900 K": -148}, "gap_of_these_bands_eV": 4.82}, "structure": {"cell": {"a": 10.932, "b": 6.382, "c": 8.458, "beta": 112.09}, "sites": [["Cs", "2a", 0, 0, 0], ["Cs", "4i", 0.1973, 0, 0.609], ["H", "2b", 0, 0.5, 0], ["Se", "4i", 0.4301, 0, 0.2358], ["O", "4i", 0.2893, 0, 0.2608], ["O", "4i", 0.3961, 0, 0.0214], ["O", "8j", 0.0165, 0.2875, 0.3112]], "relaxed_in": "r²SCAN", "starting_structure": "a calculated one from the Materials Project"}, "ground_state": {"method": "r²SCAN", "program": "dft", "energy_above_hull_meV_per_atom": 0, "magnetic_order": "none"}, "notes_on_the_results": {"notes": ["The bands have a gap of 4.82 eV, against a gap of 4.83 eV without spin–orbit coupling.", "Within 0.3 eV of their bottom, the conduction bands have minima at Γ (one valley).", "A null Seebeck coefficient at one doping is where the Fermi level would lie over 0.5 eV beyond the gap, which wasn't calculated."]}, "run_times": {"this_property": ["r²SCAN+SOC single point with band energies, 3 runs (14 atoms, 30 k-points): from 19 s (bands at 33 k-points) to 47 s (bands at 108 k-points) on 16 vCPUs (Intel Xeon), summing to 86 s.", "BoltzTraP2, band interpolation and Boltzmann transport (14 atoms, 13 bands, 147 irreducible k-points): 5 s on 4 vCPUs (AMD EPYC).", "BoltzTraP2, band interpolation and search for valleys (14 atoms, 13 bands, 147 irreducible k-points): 3 s on 4 vCPUs (AMD EPYC).", "Together these used 23 vCPU-minutes."]}}